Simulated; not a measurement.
{"what": "The least recoil energy that knocks Cl off a surface, as in sputtering and in the ion step of plasma atomic layer etching", "surface": "Si(100)-(2×1), with one H on each dimer atom, then modified (H replaced by Cl: 4 in the cell, or 3.4 per nm²)", "kick": "It's given to the Cl atom, along the outward normal.", "series": "Other records change the material, its ending, the modifier, its coverage, the kicked atoms or the angle.", "method": "Born–Oppenheimer molecular dynamics in plane-wave PAW DFT, with r²SCAN in VASP, a cutoff of 400 eV and no dipole correction. It has a shifted 2×2 mesh, Gaussian smearing of 0.08 eV, whose free energy it follows, and the PAW files Cl, H and Si.", "search": "The kicked atoms are given one common velocity, and the rest start still, at 0 K. Velocity Verlet moves them on VASP's forces, with no thermostat and a time step that keeps each move under about 0.1 Å. As bonds stretch, the electrons are solved again from spin-polarised starts, and a lower state is taken. A trial near the threshold then goes back to about where that state became the lower. The energy that it still gains is added to the outward motion of the kicked atoms and their ligands. A trial ends once the leading atom has turned back, or has come clear, with whatever it carries, by 2.5 Å more than the covalent radii's sum and at least 4 Å, or by 0.8 Å less once it's over the whole slab and pulled by under 0.2 eV/Å. One that does neither in 1.6 ps or 700 steps, or that nears the slab's next image, counts as not leaving. One that is clear counts as leaving if it has energy to spare. That is its kinetic energy along the normal, less the binding that remains and the numerical drift of the total energy, of which a hot molecule, or one with atoms that weren't kicked, is charged only its rise's share. The binding comes from the slab and the fragment calculated apart, each neutral and as it stands. Kicks are tried until one that takes it off and one that doesn't lie within 6%. That assumes that a stronger kick never does less, which can fail where the atom runs into others or can take them with it. Where that seemed likely, a weaker kick was tried too.", "limits": "This is one site and one direction, and counts only the first flight. What leaves is taken to be neutral, and the electrons stay in their lowest state that was found. Their total spin is free to change, which a real flight may be too quick for, and would then cost more. There are no vibrations, which would spread the threshold, and no spin–orbit coupling, which would lower it for a heavy open-shell atom. It isn't the ion energy at which sputtering begins, since an ion passes on only part of its energy, and that has to be turned outwards.", "check_against_measurements": "Three thresholds in r²SCAN were checked against electron-beam damage. A threshold's largest part is the energy to free an atom, which was checked by 24 elements' cohesive energies, without zero-point or spin–orbit terms. In r²SCAN those are a mean of 0.36 eV (6%) off, and the differences between elements 0.51 eV (25%), of which 94% have the right sign. The three thresholds meet the marks that were set beforehand, but those differences miss theirs, of 20%, so a comparison between elemental solids is rough. Its bonds to other elements weren't checked.", "slab": "Cl₄H₂₀Si₅₆, over 118 Å². The slab was cut from the bulk crystal, with 7 atomic layers and an H-capped back. The lowest 2 layers and their H are held. Of the surface before its modification: This is the flat monohydride, whereas a wafer that was last cleaned in HF is rougher and richer in H. The modified layer is the lowest, in r²SCAN+rVV10 in our DFT code, of those that learned potentials proposed after 6,006 trial structures. A plasma leaves a layer that is less ordered, and often thicker. Its lattice is r²SCAN+rVV10's, from our DFT code. Its free atoms were relaxed in r²SCAN in VASP, to a largest force of 0.04 eV/Å.", "threshold_in_r²SCAN": {"eV": 4.97, "between_eV": [4.766, 5.028], "found": "where the spare energy vanishes, by interpolation", "the_Cl_leaves_just_above_it_as": "Cl", "ratio_to_the_frozen_removal_energy": 1.21}, "the_kicked_atoms": {"about": "In r²SCAN, before the kick. Bonds are judged by distance, up to 1.25 times the covalent radii's sum, but none is counted between a compound's cations, and only one for an H on a non-metal. Bader's charges scatter by about 0.1 e between like atoms, and divide a bond between the host's own atoms unreliably.", "kicked_mass_Da": 35.5, "depth_of_the_Cl_under_the_highest_atom_Å": 0.0, "bonds_to_the_rest_Å": {"Cl–Si": [2.07]}, "Bader_charges_e": {"the_kicked_Cl": -0.75, "mean_of_the_atoms_that_hold_it": {"Si": 0.63}}, "the_slab's_gap_on_these_k_points_eV": 1.63}, "frozen_removal_energy": {"about": "The energy to take the kicked atoms far away with every atom frozen, theirs and the slab's, as single points on the r²SCAN structure. The slab and the free atoms are each neutral, and each the lowest that a few starting spins led to. The other methods start from r²SCAN's electronic states, and only rVV10 has long-range dispersion. Nothing relaxes, so it's more than a desorption energy.", "eV": {"r²SCAN": 4.12, "r²SCAN+rVV10": 4.22, "PBEsol": 4.38, "RPBE": 3.87, "HSE06": 4.12}, "the_methods": "agree that it costs energy", "spread_eV": 0.52, "spread_%_of_r²SCAN's": 12.6, "moments_in_r²SCAN_μB": {"free Cl": 1, "the slab that is left": 1.0}}, "trials_in_r²SCAN": [{"kick_eV": 4.766, "outcome": "Cl comes clear, but would fall back", "after_fs": 142, "steps_calculated": 66, "highest_rise_Å": 3.01, "kinetic_energy_along_the_normal_eV": 0.13, "binding_that_remains_eV": 0.44, "spare_eV": -0.35, "gained_by_changes_of_spin_state_eV": 0.04, "drift_of_the_total_energy_%_of_the_kick": 0.8}, {"kick_eV": 5.028, "outcome": "Cl leaves", "after_fs": 108, "steps_calculated": 51, "highest_rise_Å": 3.0, "kinetic_energy_along_the_normal_eV": 0.47, "binding_that_remains_eV": 0.33, "spare_eV": 0.11, "gained_by_changes_of_spin_state_eV": 0.03, "drift_of_the_total_energy_%_of_the_kick": 0.8}, {"kick_eV": 6.065, "outcome": "Cl leaves", "after_fs": 75, "steps_calculated": 37, "highest_rise_Å": 2.97, "kinetic_energy_along_the_normal_eV": 1.72, "binding_that_remains_eV": 0.27, "spare_eV": 1.4, "gained_by_changes_of_spin_state_eV": 0.01, "drift_of_the_total_energy_%_of_the_kick": 0.7}], "the_slowest_flight_that_left": {"about": "In r²SCAN, after the kick of 5.028 eV. The rise, the kinetic energy and the pull are along the normal, for the centre of mass of the kicked atoms with any ligands that hung on them, less any that have broken away. Their moment is that within the PAW spheres, which hold only part of it.", "columns": ["fs", "rise_Å", "kinetic_energy_eV", "the_cell's_potential_energy_eV", "pull_back_eV_per_Å", "moment_μB"], "rows": [[10.18, 0.51, 4.07, 0.93, 2.63, 0.0], [22.56, 1.04, 2.73, 2.11, 2.33, 0.0], [37.96, 1.56, 1.64, 3.13, 1.81, 0.0], [55.56, 2.02, 0.97, 3.82, 1.06, 0.36], [79.76, 2.51, 0.61, 4.12, 0.42, 0.47]], "hardest_pull_eV_per_Å": 2.64, "at_a_rise_of_Å": 0.6, "as_Cl_comes_clear": {"angle_from_the_normal_deg": 19, "kinetic_energy_of_its_sideways_motion_eV": 0.05, "kinetic_energy_of_the_slab_eV": 0.35, "largest_move_of_an_atom_of_the_slab_Å": 0.26}}, "least_energy_of_a_particle_that_could_give_the_kick": {"about": "By the kinematics of one elastic head-on collision, from the r²SCAN threshold. They hold only for one direct hit from behind the atom, as by an electron that has crossed a thin foil, and aren't thresholds for a plasma's ions.", "an_ion_eV": {"He": 13.6, "Ne": 5.37, "Ar": 4.98, "Kr": 5.94, "Xe": 7.42}, "an_electron_keV": 74.8}, "tests_of_the_method": {"The frozen removal energy in r²SCAN on a Γ-centred 3×3 mesh": {"eV": 4.12, "difference_eV": 0.0, "difference_%": 0.0}}, "structure": {"about": "In Å, with atoms counted from 0.", "cell": [[10.872, 0.0, 0.0], [0.0, 10.872, 0.0], [0.0, 0.0, 24.9]], "symbols": ["Si", "Si", "Si", "Si", "Si", "Si", "Si", "Si", "Si", "Si", "Si", "Si", "Si", "Si", "Si", "Si", "H", "H", "H", "H", "H", "H", "H", "H", "H", "H", "H", "H", "H", "H", "H", "H", "Si", "Si", "Si", "Si", "Si", "Si", "Si", "Si", "Si", "Si", "Si", "Si", "Si", "Si", "Si", "Si", "Si", "Si", "Si", "Si", "Si", "Si", "Si", "Si", "Si", "Si", "Si", "Si", "Si", "Si", "Si", "Si", "Si", "Si", "Si", "Si", "Si", "Si", "Si", "Si", "H", "Cl", "H", "H", "Cl", "Cl", "H", "Cl"], "positions": [[5.436, 5.436, 2.928], [8.154, 8.154, 2.928], [5.436, 0.0, 2.928], [8.154, 2.718, 2.928], [0.0, 5.436, 2.928], [2.718, 8.154, 2.928], [0.0, 0.0, 2.928], [2.718, 2.718, 2.928], [9.513, 6.795, 4.287], [1.359, 9.513, 4.287], [9.513, 1.359, 4.287], [1.359, 4.077, 4.287], [4.077, 6.795, 4.287], [6.795, 9.513, 4.287], [4.077, 1.359, 4.287], [6.795, 4.077, 4.287], [4.63, 4.63, 2.006], [6.242, 6.242, 2.006], [7.348, 7.348, 2.006], [8.959, 8.959, 2.006], [4.632, 10.068, 2.0], [6.239, 0.804, 2.0], [7.35, 1.914, 2.0], [8.957, 3.522, 2.0], [0.804, 6.239, 2.0], [10.068, 4.632, 2.0], [3.522, 8.957, 2.0], [1.914, 7.35, 2.0], [0.806, 0.806, 2.006], [10.066, 10.066, 2.006], [1.912, 1.912, 2.006], [3.524, 3.524, 2.006], [8.177, 5.412, 5.644], [0.021, 8.133, 5.643], [8.132, 0.022, 5.642], [10.848, 2.742, 5.644], [2.696, 5.457, 5.643], [5.411, 8.178, 5.644], [2.742, 10.848, 5.644], [5.457, 2.697, 5.643], [1.359, 6.795, 7.075], [4.077, 9.513, 7.086], [1.359, 1.359, 6.916], [4.076, 4.077, 6.923], [6.795, 6.795, 6.915], [9.512, 9.514, 6.923], [6.795, 1.359, 7.075], [9.512, 4.077, 7.086], [0.005, 5.44, 8.479], [2.713, 8.149, 8.479], [0.003, 0.005, 8.237], [2.714, 2.715, 8.237], [5.438, 5.441, 8.236], [8.149, 8.151, 8.236], [5.441, 0.004, 8.479], [8.15, 2.713, 8.479], [4.138, 6.714, 9.725], [6.876, 9.451, 9.725], [4.015, 1.439, 9.723], [6.713, 4.139, 9.721], [9.45, 6.876, 9.722], [1.278, 9.575, 9.723], [9.575, 1.279, 9.726], [1.438, 4.014, 9.726], [3.224, 4.927, 10.964], [5.941, 7.648, 10.914], [2.215, 0.502, 10.914], [4.928, 3.226, 10.962], [7.65, 5.938, 10.912], [10.364, 8.66, 10.963], [8.662, 10.364, 10.964], [0.505, 2.212, 10.919], [2.837, 5.313, 12.349], [0.032, 2.689, 12.878], [10.752, 8.274, 12.348], [5.313, 2.837, 12.347], [8.143, 5.444, 12.86], [5.454, 8.137, 12.865], [8.276, 10.75, 12.35], [2.707, 0.01, 12.864]], "held_atoms": [0, 1, 2, 3, 4, 5, 6, 7, 8, 9, 10, 11, 12, 13, 14, 15, 16, 17, 18, 19, 20, 21, 22, 23, 24, 25, 26, 27, 28, 29, 30, 31], "kicked_atoms": [73], "direction_of_the_kick": [0, 0, 1], "moves_of_over_0.2_Å_by_the_end_of_the_trial_at_5.028_eV": {"Si 50": [-0.03, 0.12, 0.18], "Si 51": [-0.12, 0.03, 0.18], "Si 62": [-0.02, 0.07, 0.24], "Si 63": [-0.07, 0.01, 0.24], "Si 66": [0.01, -0.01, 0.26], "Si 71": [0.02, -0.02, 0.21], "Cl 73": [0.33, -0.33, 3.0], "Cl 79": [0.15, -0.15, 0.15]}}, "run_times": ["r²SCAN relaxation in VASP (80 atoms): 304 s on 32 vCPUs (AMD EPYC).", "single point in VASP (r²SCAN), 7 runs (79 to 80 atoms): 175 to 402 s each on 32 vCPUs (AMD EPYC, Intel Xeon).", "single points of a free atom or molecule in VASP, in several spin states (r²SCAN) (1 atoms): 31 s on 16 vCPUs (AMD EPYC).", "a leg of a r²SCAN trajectory in VASP, 5 runs (80 atoms): 817 to 4,709 s each on 32 vCPUs (AMD EPYC).", "single points in VASP (r²SCAN, r²SCAN+rVV10, PBEsol, RPBE), 2 runs (79 to 80 atoms): 142 to 223 s each on 32 vCPUs (AMD EPYC, Intel Xeon).", "single points of a free atom or molecule in VASP, in several spin states (r²SCAN, r²SCAN+rVV10, PBEsol, RPBE) (1 atoms): 41 s on 16 vCPUs (AMD EPYC).", "r²SCAN single point in VASP, with Bader's charges by critic2 (80 atoms): 115 s on 32 vCPUs (AMD EPYC).", "single points in VASP (r²SCAN, HSE06), 2 runs (79 to 80 atoms): 504 to 1,223 s each on 32 vCPUs (AMD EPYC, Intel Xeon).", "single points of a free atom or molecule in VASP, in several spin states (r²SCAN, HSE06) (1 atoms): 42 s on 16 vCPUs (Intel Xeon)."]}